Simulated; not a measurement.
{"formula": "HgGaSbTe", "space_group": "R3m", "property": "plasma frequency and Fermi velocity", "method": {"name": "r²SCAN+rVV10", "program": "The DFT code and BoltzTraP2 26.3.1", "known_error": "In our tests on 28 metals, its plasma frequencies missed the measured ones by 13% in the median and were mostly too high, most of all in the magnets Fe and FeSn, at 1.7 and 2.6 times the measured."}, "caution": "Some of these results are doubtful; see the notes after them.", "values": {"plasma_frequency_eV": null, "rms_fermi_velocity_1e5_m_per_s": null, "resistivity_times_mean_free_path_1e-16_ohm_m2": null}, "structure": {"cell": {"a": 4.422, "c": 22.21}, "sites": [["Hg", "3a", 0, 0, 0], ["Ga", "3a", 0, 0, 0.4921], ["Sb", "3a", 0, 0, 0.1227], ["Te", "3a", 0, 0, 0.611]], "relaxed_in": "r²SCAN+rVV10", "starting_structure": "a calculated one, made by putting other elements into a structure from the Materials Project or the Crystallography Open Database and relaxing it with the learned potential PET-OMat"}, "ground_state": {"method": "r²SCAN+rVV10", "program": "dft", "energy_above_hull_meV_per_atom": 29, "magnetic_order": "none"}, "notes_on_the_results": {"notes": ["The sums over the Fermi surface are at 300 K, without spin–orbit coupling. The plasma frequency is Drude's, unscreened. All electrons are taken to have one mean free path λ, which isn't calculated. Correlations that make electrons heavier are left out. The figures below failed a check, so they are only a guide, and aren't given as values.", "The plasma frequency is 0.21 eV in the ab plane and 0.12 along c, with a root mean square of 0.19. The root-mean-square velocity is 5.98 × 10⁵ m/s.", "The resistivity times λ is 9000 × 10⁻¹⁶ Ω m² in the ab plane and 25000 along c, with a harmonic mean of 11000. A product of over 999 isn't given as a value, since it is only rough, and the k-mesh's noise can make it far too low.", "With under 0.02 states per eV and atom at the Fermi level the sums are unsure, since the k-meshes may miss or misjudge such small pockets of carriers. The valence and conduction bands overlap by next to nothing, if at all, so the number of carriers depends strongly on the temperature.", "These figures aren't quite converged: between the two densest k-meshes that were used, the lowest, the middle and the highest plasma frequency differ by 0.01, 0.01 and 0.01 eV, and their root mean square by 4%.", "A plasma frequency under 0.2 eV may be mostly the k-mesh's noise.", "These figures fail our check of the slopes at some points, where the interpolated ones are about 11% too steep.", "The remaining notes are on the crystal's structure and ground state.", "The ground state's bands, in r²SCAN+rVV10, touch or overlap only slightly, and that functional can close a real gap."]}, "run_times": {"this_property": ["r²SCAN+rVV10 single point with band energies, 2 runs (4 atoms, 392 k-points): 13 s (bands at 88 k-points) and 17 s (bands at 169 k-points) on 4 vCPUs (AMD EPYC).", "r²SCAN+rVV10 single point with band energies, 13 runs (4 atoms, 392 k-points): from 7 s (bands at 320 k-points) to 97 s (bands at 2,868 k-points) on 16 vCPUs (AMD EPYC), summing to 7.2 min.", "BoltzTraP2, band interpolation and Boltzmann transport, 4 runs (4 atoms, 4 bands): from 3 s (88 irreducible k-points) to 11 s (1,248 irreducible k-points) on 4 vCPUs (AMD EPYC), summing to 22 s.", "BoltzTraP2, band interpolation and Boltzmann transport, 2 runs (4 atoms, 4 bands): 58 s (3,818 irreducible k-points) and 8.7 min (11,473 irreducible k-points) on 32 vCPUs (Intel Xeon).", "Together these used 7.1 vCPU-hours."]}}